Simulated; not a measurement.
{"formula": "Rh6Zn5Sb", "space_group": "Immm", "property": "optical response and colour of a metal", "method": {"name": "r²SCAN", "program": "dft", "known_error": "In our tests on 21 metals, its reflectance near 633 nm missed the measured one by 4 percentage points in the median, but by 19 to 28 in copper, TiN and AuAl₂, and in an earlier test by 38 in VN."}, "notes": ["The spectrum is that of independent particles, without local fields or spin–orbit coupling. The free electrons' damping isn't calculated, but taken as 0.1 eV. The transitions between bands are smeared by 0.1 eV, and their lifetimes, which would smooth peaks and dips, are left out.", "A reflectance is a flat surface's at normal incidence, and the colour is that of its mirror reflection in daylight. They and ε are means over polarisations. The film is free-standing and has that mean ε, and the sunlight is AM1.5G. The sphere is far smaller than the wavelength, and a value for a range is a mean over photon energy.", "The lowest plasmon is taken as the first energy at which ε₁ rises through zero with an ε₂ under 2, or under 5 if that zero is sharp. The strongest peak of energy loss can lie far higher. Over 8 eV ε₁ often grazes zero, so the plasmon can be many eV wide, and another zero could have counted. Its energy hasn't been tested against measurement."], "values": {"unscreened_plasma_energy_of_free_electrons_eV": 5.22, "least_unscreened_plasma_energy_over_polarisations_eV": 4.88, "polarisation_of_plasmon_and_onset": "along a", "lowest_plasmon_eV": 18.6, "interband_onset_eV": null, "reflectance_percent": {"450 nm": 51, "550 nm": 52, "633 nm": 51, "650 nm": 51}, "permittivity_at_633_nm": {"ε1": 1.3, "ε2": 19}, "interband_ε2": {"0.5 eV": 22, "0.75 eV": 20, "1 eV": 18, "1.25 eV": 17, "1.5 eV": 19, "2 eV": 18, "3 eV": 12, "5 eV": 4.8}, "colour_CIELAB": {"L*": 77, "a*": -1, "b*": 1, "C*": 2}, "sunlight_absorbed_by_an_opaque_piece_percent": 43, "daylight_through_a_10_nm_film_percent": 25, "width_of_hyperbolic_range_eV": 0.0, "absorption_of_a_small_sphere_in_water_um2_per_um3": {"400 to 700 nm": 17, "700 to 1350 nm": 7.1}, "mean_interband_ε2_from_800_to_2500_nm": 19}, "structure": {"cell": {"a": 4.278, "b": 6.05, "c": 12.833}, "sites": [["Rh", "4g", 0, 0.2482, 0], ["Rh", "8l", 0, 0.2503, 0.3341], ["Zn", "2b", 0, 0.5, 0.5], ["Zn", "4i", 0, 0, 0.1677], ["Zn", "4j", 0.5, 0, 0.327], ["Sb", "2c", 0.5, 0.5, 0]], "relaxed_in": "r²SCAN", "starting_structure": "a calculated one from the Alexandria database"}, "ground_state": {"method": "r²SCAN", "program": "dft", "energy_above_hull_meV_per_atom": 0, "magnetic_order": "none"}, "notes_on_the_results": {"notes": ["The free electrons' plasma energy is 5.22 eV (5.4 along a, 5.3 along b and 4.9 along c). The plasmon is given for light polarised along a, where the crystal conducts best. That polarisation's ε₁ first rises through zero at 1.33 eV, but with an ε₂ of 20 that is too damped to count as a plasmon. The lowest zero that is sharp, or has little loss, is the plasmon at 18.60 eV.", "Up to 8 eV, the mean ε₂ of the transitions between bands has a local peak of 8.2 at 6.1 eV. For light polarised along a, the ε₂ of the transitions between bands is already over 1 at 0.3 eV, the lowest energy that is looked at, so no onset is given. A clear window, in which it stays under 1 just above the plasmon, is looked for only where the plasmon lies under 5 eV.", "At 633 nm, depending on the polarisation, it reflects 54% along a, 51% along b and 49% along c, a contrast of 4 points by the unrounded values.", "Between 0.5 and 5 eV, a small sphere of it in water absorbs with its most prominent peak at 4.26 eV, where its cross-section for each volume is 62 μm² per μm³ and ε is −0.63 + 5.5i for the polarisation that absorbs most. The sphere's plasmon needs ε₁ near −3.5 and a small ε₂.", "From 1.33 eV to 1.74 eV, ε₁ is negative for one polarisation and positive for another, and that is the widest of several such stretches. But to count as hyperbolic it has to be larger in size than ε₂ in both, and no such range is 0.05 eV wide. Within that stretch it comes nearest at 1.64 eV, where ε is 0.90 + 21i along a, 1.7 + 19i along b and −0.79 + 19i along c."]}, "run_times": {"this_property": ["r²SCAN single point with independent-particle optics (12 atoms, 360 k-points, 180-point k-mesh for the optics, 172 bands, k·p interpolation between the k-points): 3.5 min on 4 vCPUs (AMD EPYC)."]}}